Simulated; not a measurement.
{"formula": "NbV2Mo", "space_group": "P4/mmm", "property": "optical response and colour of a metal", "method": {"name": "r²SCAN", "program": "dft", "known_error": "In our tests on 21 metals, its reflectance near 633 nm missed the measured one by 4 percentage points in the median, but by 19 to 28 in copper, TiN and AuAl₂, and in an earlier test by 38 in VN."}, "notes": ["The spectrum is that of independent particles, without local fields or spin–orbit coupling. The free electrons' damping isn't calculated, but taken as 0.1 eV. The transitions between bands are smeared by 0.1 eV, and their lifetimes, which would smooth peaks and dips, are left out.", "A reflectance is a flat surface's at normal incidence, and the colour is that of its mirror reflection in daylight. They and ε are means over polarisations. The film is free-standing and has that mean ε, and the sunlight is AM1.5G. The sphere is far smaller than the wavelength, and a value for a range is a mean over photon energy. The dip is the lowest clear local minimum from 390 to 750 nm, and its place is only rough.", "These are the figures of the magnetic order that is given, and can change much with that order. The plasma energy and colour can be far off if the moments are false.", "The lowest plasmon is taken as the first energy at which ε₁ rises through zero with an ε₂ under 2, or under 5 if that zero is sharp. The strongest peak of energy loss can lie far higher. Over 8 eV ε₁ often grazes zero, so the plasmon can be many eV wide, and another zero could have counted. Its energy hasn't been tested against measurement."], "caution": "The crystal's structure or ground state is in some doubt; see the notes after the results.", "structure": {"cell": {"a": 3.098, "c": 6.263}, "sites": [["Nb", "1a", 0, 0, 0], ["V", "2h", 0.5, 0.5, 0.2622], ["Mo", "1b", 0, 0, 0.5]], "relaxed_in": "r²SCAN", "starting_structure": "a calculated one from the Alexandria database"}, "values": {"unscreened_plasma_energy_of_free_electrons_eV": 6.05, "least_unscreened_plasma_energy_over_polarisations_eV": 5.04, "polarisation_of_plasmon_and_onset": "across c", "lowest_plasmon_eV": 11.02, "interband_onset_eV": null, "reflectance_percent": {"450 nm": 57, "550 nm": 61, "633 nm": 59, "650 nm": 59}, "permittivity_at_633_nm": {"ε1": 1.1, "ε2": 29}, "dip_in_reflectance": {"wavelength_nm": 420, "reflectance_percent": 55}, "interband_ε2": {"0.5 eV": 125, "0.75 eV": 57, "1 eV": 30, "1.25 eV": 26, "1.5 eV": 27, "2 eV": 29, "3 eV": 22, "5 eV": 15}, "colour_CIELAB": {"L*": 82, "a*": -3, "b*": 3, "C*": 4}, "sunlight_absorbed_by_an_opaque_piece_percent": 33, "daylight_through_a_10_nm_film_percent": 14, "width_of_hyperbolic_range_eV": 0.0, "absorption_of_a_small_sphere_in_water_um2_per_um3": {"400 to 700 nm": 10, "700 to 1350 nm": 4.3}, "mean_interband_ε2_from_800_to_2500_nm": 44}, "ground_state": {"method": "r²SCAN", "program": "dft", "energy_above_hull_meV_per_atom": 72, "magnetic_order": "antiferromagnetic"}, "notes_on_the_results": {"notes": ["The free electrons' plasma energy is 6.05 eV (6.5 across c and 5.0 along c). The plasmon is given for light polarised across c, where the crystal conducts best. That polarisation's ε₁ first rises through zero at 1.88 eV, but with an ε₂ of 26 that is too damped to count as a plasmon. The lowest zero that is sharp, or has little loss, is the plasmon at 11.02 eV.", "For light polarised across c, the ε₂ of the transitions between bands is already over 1 at 0.3 eV, the lowest energy that is looked at, so no onset is given. A clear window, in which it stays under 1 just above the plasmon, is looked for only where the plasmon lies under 5 eV.", "At 633 nm, depending on the polarisation, it reflects 58% across c and 60% along c, a contrast of 2 points.", "The absorption of a small sphere of it in water has no strong, clear peak between 0.5 and 5 eV, but rises to 27 μm² per μm³ by 5 eV. The sphere's plasmon needs ε₁ near −3.5 and a small ε₂.", "From 1.52 eV to 1.87 eV, ε₁ is negative for one polarisation and positive for another, and that is the widest of several such stretches. But to count as hyperbolic it has to be larger in size than ε₂ in both, and no such range is 0.05 eV wide. Within that stretch it comes nearest at 1.64 eV, where ε is −6.8 + 26i across c and 2.2 + 30i along c.", "The remaining notes are on the crystal's structure and ground state.", "DFT often gives a metal weak moments that the real one lacks, so this one's may not be real."]}, "run_times": {"this_property": ["r²SCAN single point with independent-particle optics (8 atoms, 1,944 k-points, 134 bands, k·p interpolation between the k-points, spin-polarised): 88 s on 16 vCPUs (AMD EPYC)."]}}